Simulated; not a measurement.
{"material": "amorphous C₆₉B₁₆Si₁₅ at 2.917 g/cm³", "nominal_atomic_percent": {"B": 16.0, "C": 69.0, "Si": 15.0}, "how_its_cells_were_made": "Learned potentials (NEPs) cooled 6 melts of about 100 atoms (starting temperature 4300 to 4600 K) at 9.3 to 620 K/ps, at the stated density. Of several coolings of each, the amorphous one of lowest energy was annealed by the learned potential PET-MAD. The amorphous ones were 5 from NEP89 and 1 from the NEP fitted to PBEsol. VASP, in r²SCAN+rVV10 without spin, then relaxed each glass's atoms at 0 K. Springs hindered gas molecules from forming while it was hot, and where there is Si they also hinder any O from bonding to C or H. The density is an input. So fast a quench leaves far more dangling bonds than a real film has, and the composition may really crystallise or unmix.", "cell": "Number 3 of 4. One cell's values scatter about the glass's.", "atoms_in_the_cell": {"B": 16, "C": 69, "Si": 15}, "structure": {"method": "A learned potential's quench, last relaxed in r²SCAN+rVV10 by our DFT code.", "cubic_cell_side_angstrom": 9.322, "positions_angstrom": {"B": [[1.72, 7.83, 9.04], [4.34, 7.2, 8.4], [6.46, 0.93, 4.68], [2.49, 6.81, 6.31], [6.06, 4.17, 7.11], [2.87, 2.73, 8.34], [6.79, 6.29, 3.91], [1.81, 4.01, 0.5], [7.11, 5.02, 1.78], [8.46, 8.62, 8.45], [7.04, 2.13, 2.9], [7.94, 3.06, 4.09], [8.25, 0.11, 1.26], [1.01, 4.72, 7.43], [1.78, 1.19, 0.98], [4.67, 0.73, 0.41]], "C": [[7.57, 8.79, 2.56], [3.12, 4.81, 4.95], [3.28, 8.28, 2.15], [4.77, 5.16, 6.69], [5.72, 4.94, 5.57], [7.3, 1.25, 5.96], [8.4, 5.28, 6.89], [0.66, 3.85, 8.77], [6.64, 1.53, 7.32], [0.03, 2.8, 6.25], [3.96, 0.32, 1.89], [2.48, 0.72, 5.31], [5.66, 7.4, 3.31], [4.9, 0.94, 4.21], [3.49, 9.31, 6.26], [8.31, 2.19, 5.34], [3.79, 0.07, 4.81], [5.17, 0.49, 2.75], [5.68, 2.68, 7.16], [5.94, 9.19, 9.09], [4.37, 3.53, 0.91], [8.97, 8.63, 5.61], [0.78, 6.91, 2.73], [5.54, 7.69, 0.01], [1.54, 4.52, 1.94], [0.65, 8.82, 8.48], [1.98, 3.58, 3.1], [8.89, 1.41, 4.14], [4.43, 2.21, 7.0], [7.45, 0.25, 9.29], [0.08, 4.34, 6.22], [7.29, 4.86, 7.84], [3.3, 3.8, 0.05], [3.21, 3.08, 6.86], [3.39, 4.57, 6.48], [6.1, 8.59, 2.73], [5.9, 7.16, 6.27], [7.72, 9.14, 5.98], [7.91, 6.12, 0.89], [1.75, 6.51, 0.54], [2.34, 1.3, 8.78], [2.9, 1.39, 2.05], [8.86, 4.29, 3.72], [2.35, 5.49, 7.2], [4.92, 6.56, 7.07], [2.89, 6.37, 4.82], [5.52, 1.97, 2.44], [5.83, 0.2, 7.56], [6.37, 6.19, 5.37], [0.48, 3.72, 2.59], [1.07, 0.77, 8.2], [3.58, 0.43, 8.6], [7.59, 1.64, 8.56], [7.75, 7.57, 7.62], [0.55, 4.71, 4.81], [3.09, 8.29, 8.35], [7.61, 0.68, 3.57], [2.95, 8.14, 6.92], [6.67, 8.37, 6.76], [1.39, 6.0, 1.75], [5.14, 2.28, 0.94], [4.32, 0.72, 7.26], [1.91, 3.99, 4.52], [3.05, 2.44, 2.9], [7.72, 5.28, 3.24], [8.6, 6.65, 6.79], [0.42, 0.63, 1.53], [0.08, 7.31, 5.83], [4.48, 2.4, 3.59]], "Si": [[9.28, 2.21, 7.99], [5.08, 4.9, 1.99], [3.86, 7.69, 3.92], [6.88, 6.53, 8.8], [9.03, 2.09, 2.41], [7.0, 2.71, 0.74], [1.45, 8.61, 2.55], [0.88, 0.17, 4.6], [4.46, 7.05, 1.35], [1.91, 2.48, 5.69], [4.73, 4.18, 4.18], [1.05, 6.45, 4.52], [8.33, 7.0, 2.44], [3.07, 5.68, 8.88], [8.36, 4.57, 0.03]]}}, "density": {"method": "It's an input.", "g_per_cm3": 2.92}, "pressure": {"method": "The static pressure at that density, in r²SCAN+rVV10 by our DFT code.", "known_error": "It was within 1.5 GPa of VASP's in 19 films. It depends on the quench, and isn't a prediction of a deposited film's stress.", "gpa": 6.3}, "thermal_conductivity": {"method": "Calculated by the harmonic theory of Allen and Feldman, in r²SCAN+rVV10 without spin, by our plane-wave PAW DFT code. That relaxed the cell's atoms again at its volume, to 0.003 eV/Å, and found its force constants by perturbation theory, at 500 eV and the k-point (¼, ¼, ¼). They were interpolated to 4×4×4 wavevectors, with the long-ranged forces of the Born charges. A mode's diffusivity sums its couplings to the others by the heat flux, and we gave that sum's delta function a Gaussian's standard deviation of 2.4 meV, which is four spacings of the lower half of the modes. The modes have Bose–Einstein statistics, and the structure is frozen at every temperature. Anharmonicity, the long free paths of sound waves, any electrons' heat and a film's interfaces are left out.", "known_error": "It failed its check, and can read far too low. For 17 films of silicon nitride, silicon and carbon at room temperature, it gave a median 0.7 of the measured value, and 0.4 to 1.0 for eight in ten. It told them apart no better than one constant does. Hydrogenated silicon came out at a third of the measured value, and a bulk diamond-like carbon at under a tenth. Three carbon films read 0.8 to 1.5 at room temperature, and 0.4 to 0.9 at 100 K.", "cautions": ["Some of these results are doubtful; see the notes after them."], "at_300_k_w_per_m_k": 1.57, "along_x_y_and_z_at_300_k_w_per_m_k": [1.66, 1.67, 1.39], "by_temperature_w_per_m_k": {"100 K": 0.451, "150 K": 0.803, "200 K": 1.11, "250 K": 1.37, "300 K": 1.57, "400 K": 1.86, "500 K": 2.03, "600 K": 2.14}, "notes_on_the_results": {"cautions": ["In this cell, halving or doubling the Gaussian changes the value at 100 K by 28%."]}}, "dielectric_response": {"method": "Perturbation theory in r²SCAN+rVV10 by our DFT code, on a shifted 2×2×2 mesh, with the ions' part from the harmonic modes at Γ. One soft mode can dominate that part in a cell.", "known_error": "These weren't checked against measurements, and defect levels in a quenched cell's gap can inflate them. In 16 cells the electronic constant was a median 7% above that of a method in VASP, and the static one 11%.", "electronic_dielectric_constant": 12.4, "static_dielectric_constant": 16.6, "mean_born_charges_e": {"B": 1.2, "C": -0.77, "Si": 2.26}}, "notes_on_the_results": {"remarks": ["A later test found crystallites, stacked sheets or a large hole in 2 of the relaxed cells, which are left out."]}, "run_times": ["r²SCAN+rVV10 relaxation, perturbation theory with a field and Allen–Feldman sums in our DFT code (100 atoms): 435 s on 16 vCPUs (AMD EPYC)."]}